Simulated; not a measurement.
{"formula": "Ba5In4Te4S7", "space_group": "Imm2", "property": "the gap and the moments in a hybrid functional", "method": {"name": "a hybrid functional, starting from the crystal as relaxed in r²SCAN+rVV10", "program": "dft", "settings": {"hybrid": "r2SCANh"}, "run_in": "r²SCANh", "as_run": ["The DFT code calculated the crystal as relaxed in r²SCAN+rVV10, with no atom moved, in r²SCANh, which has 10% exact exchange at every range, with the rest of exchange and correlation from r²SCAN."], "in_general": "Bands and any moments are made self-consistent in the hybrid from the ground state's magnetic order, with atoms held and without spin–orbit coupling. The less a crystal screens, the more exact exchange it needs. In our tests against 125 nonmagnetic solids' measured gaps, HSE06 was mostly nearer where PBE0 gave under 5 eV, which averaged 0.5 too wide. PBE0 was nearer above. Beyond 6.5 eV both fell short. The DFT code gives the levels and the moments, and our own scripts find the band edges among them.", "caveats": ["Spin–orbit coupling, which is left out, may narrow this gap. In our tests on 257 tellurides, pooled over methods from PBE and r²SCAN to hybrids and G₀W₀, it took 0.2 eV off the gap in the median, and up to 0.6."]}, "notes": ["The DFT code calculated the crystal as relaxed in r²SCAN+rVV10, with no atom moved, in r²SCANh, which has 10% exact exchange at every range, with the rest of exchange and correlation from r²SCAN."], "structure": {"cell": {"a": 4.391, "b": 39.104, "c": 7.361}, "sites": [["Ba", "2a", 0, 0, 0], ["Ba", "4d", 0, 0.1134, 0.1506], ["Ba", "4d", 0, 0.1846, 0.6505], ["In", "4d", 0, 0.302, 0.6298], ["In", "4d", 0, 0.4458, 0.0092], ["Te", "4d", 0, 0.0893, 0.6524], ["Te", "4d", 0, 0.2407, 0.0633], ["S", "2b", 0, 0.5, 0.1831], ["S", "4d", 0, 0.3418, 0.8835], ["S", "4d", 0, 0.3474, 0.3977], ["S", "4d", 0, 0.4476, 0.6744]], "relaxed_in": "r²SCAN+rVV10", "starting_structure": "a measured one from the Crystallography Open Database"}, "values": {"band_gap_by_r²SCANh_in_eV": 2.19}, "notes_on_the_results": {"notes": ["Band gap (r²SCANh): 2.19 eV, direct, at Γ. The valence bands are as high at the zone-boundary point k = (0, 1, 0), to within 0.01 eV. Spin–orbit coupling, which is left out, may narrow this gap. In our tests on 257 tellurides, pooled over methods from PBE and r²SCAN to hybrids and G₀W₀, it took 0.2 eV off the gap in the median, and up to 0.6. r²SCAN+rVV10's own gap is 1.66 eV, and direct. Here k is in the reciprocal axes of the conventional cell."]}, "run_times": {"this_calculation": ["r²SCANh single point with band energies (20 atoms, 36 k-points, bands at 3 k-points): 66 s on 32 vCPUs (AMD EPYC)."]}}